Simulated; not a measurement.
{"material": "amorphous SiO₂/largely crystalline HfO₂ with an oxide layer of 75% Sr and 25% V", "family": "dipole layers between amorphous silica and largely crystalline hafnia", "design": {"dopant": "V", "codopant": "Sr", "share": 75}, "added_cations_1e14_per_cm2": {"Sr": 5.44, "V": 1.81}, "method": "Learned potentials made this structure. NEP89 quenched the two films, and PET-MAD relaxed them, and then, with every mass set to 25 u, melted the middle of the stack at 5000 K, held it at 3200 K for 4.5 ps, cooled it to 1400 K in 9 ps and then to 100 K, and relaxed it. r²SCAN at 500 eV (PAW, Γ point, dipole correction) then relaxed it for up to 12 steps, towards 0.12 eV/Å. Atoms tagged 0 stayed where the potentials put them, and those tagged 2 moved as one body. The undoped stacks' and crystalline oxides' values were calculated beforehand in the DFT code, with the same PAW files. A threshold shift is the vacuum step of a blank, which is the same stack with a layer of HfO₂, less this stack's.", "check_against_measurements": "This method missed its check: for six elements, differences between mean shifts were 0.32 V off, where 0.25 was allowed and predicting no change gives 0.44. That supports a large change's direction, and not its size. The other quantities are unchecked. Measured with Sr alone, in other stacks: the most negative of five caps of unknown dose (Kirsch et al., Applied Physics Letters, 2008), whose shifts were 0.25 to 0.6 V in size (Sivasubramani et al., VLSI Symposium 2007). No measured shift was compared for V.", "limits": "There is no silicon channel, gate metal or fixed charge, and the layer was put at the interface by hand. The potentials have no explicit long-range electrostatics. PET-MAD's energies favour large dipoles more than r²SCAN's do, so it probably exaggerates differences between layers. The slab's free faces can set its gap. The melt's height is fixed by an assumed volume for each oxide, which the added thickness mostly repeats.", "note": "This is one small glass. Its step scatters from glass to glass by 0.6 to 1.2 V, depending on the layer, so only the mean of many is a prediction. A state's shares are as the DFT code divides it among the atoms, and another division would give other shares.", "zero_of_the_shifts": "The blank only adds HfO₂ to HfO₂, which should shift nothing, yet its vacuum step lies 0.26 ± 0.05 V from that of the stack with no layer, for an unknown cause. So the zero of these shifts is unsure by about that much, and those from the blank were mostly more negative than the measured ones.", "threshold_shift_of_all_cells_V": {"mean": -0.966, "standard_error": 0.083, "cells": 128, "mean_from_the_stack_with_no_layer": -0.702}, "r2SCAN": {"vacuum_step_hafnia_less_silica_eV": -0.474, "slab_gap_eV": 2.504, "highest_filled_state_shares": {"O": 0.95, "Si": 0.0, "Hf": 0.04, "Sr": 0.01, "V": 0.0}, "lowest_empty_state_shares": {"O": 0.27, "Si": 0.01, "Hf": 0.02, "Sr": 0.0, "V": 0.69}, "threshold_shift_V": -1.134, "largest_force_left_eV_per_angstrom": 0.112, "dopants": {"Sr": {"effective_coordination_number": 5.26, "oxygen_bond_angstrom": 2.502, "share_of_its_oxygens_on_Si": 0.55, "share_of_its_oxygens_on_Hf": 0.52}, "V": {"effective_coordination_number": 3.93, "oxygen_bond_angstrom": 1.715, "share_of_its_oxygens_on_Si": 0.25, "share_of_its_oxygens_on_Hf": 0.62}}, "Si_O_Si_bridges": 43, "oxygens_on_one_Si": 11, "O_O_bonds": 0}, "structure_from_the_learned_potentials": {"cell_angstrom": [10.5, 10.5, 29.0], "elements": "O O O Si O Si O Si O O O Si Si O Si O Si O O Si O O O Si Si O O O Si Si O Si O Si O Si O Si O Si O O Si O Si O O O O Si O O O O O O O O O O Si O Si O Si O O O O O Si O Hf Hf O Hf O O O O O O Hf O Hf Hf O Hf O Hf O O O O O Hf Hf Hf O O Hf O Hf O O O O Hf Hf O O O Hf O O O Hf O O Hf O O O Hf O O O O O O Hf O Hf O O O Hf O O Hf O O Hf O O Sr V O Sr Sr O Sr V O Sr O Sr O O O O O O", "tags": "1110100110100011111010010000001110010101011001001011010100111100100011102221121221221211112211121112121211212121221211222122212121112122121212211111111111111111111", "positions_angstrom": [[4.173, 1.877, 11.906], [6.037, 2.91, 10.534], [4.486, 0.671, 9.729], [3.048, 6.274, 8.374], [5.708, 5.616, 9.722], [3.704, 4.766, 5.908], [3.866, 1.414, 7.419], [0.28, 1.901, 12.954], [2.072, 7.914, 11.988], [5.513, 8.206, 5.294], [6.66, 4.884, 12.106], [8.765, 9.824, 6.226], [5.03, 0.634, 8.236], [2.208, 0.648, 5.47], [2.898, 7.982, 10.573], [10.157, 0.475, 13.361], [5.662, 7.108, 8.951], [2.364, 6.231, 14.055], [8.609, 1.719, 9.667], [8.962, 6.721, 6.418], [7.628, 8.524, 11.885], [8.94, 5.704, 7.697], [10.147, 10.12, 5.382], [3.28, 4.873, 14.006], [7.987, 1.631, 8.213], [7.657, 6.452, 5.447], [0.04, 3.918, 8.855], [5.44, 9.821, 7.344], [5.764, 9.775, 5.737], [8.961, 4.293, 8.494], [0.205, 2.975, 14.141], [6.062, 8.865, 11.449], [0.805, 1.087, 9.384], [3.611, 1.467, 5.818], [2.461, 5.691, 5.306], [6.46, 5.163, 13.718], [8.666, 0.412, 7.416], [0.504, 2.598, 9.943], [1.766, 6.825, 7.552], [0.887, 9.944, 9.111], [6.324, 6.992, 7.491], [8.085, 4.614, 9.873], [5.346, 1.45, 10.871], [6.371, 1.542, 8.286], [6.106, 6.777, 5.886], [6.209, 0.157, 11.417], [8.414, 3.063, 7.564], [5.112, 5.533, 5.482], [2.241, 9.24, 9.764], [1.471, 6.856, 5.943], [6.384, 8.226, 9.847], [10.429, 6.701, 13.027], [4.819, 0.511, 5.142], [4.871, 5.308, 14.091], [8.879, 8.308, 6.823], [2.046, 3.066, 10.416], [3.632, 4.993, 7.529], [3.628, 3.132, 5.496], [2.578, 6.43, 9.971], [10.151, 9.202, 9.822], [1.36, 7.336, 13.349], [1.281, 8.742, 14.208], [1.202, 9.896, 5.888], [1.726, 8.403, 5.409], [6.575, 4.466, 10.541], [1.096, 9.805, 7.493], [4.09, 7.516, 8.572], [7.354, 10.024, 5.41], [2.939, 3.793, 15.146], [1.903, 1.693, 12.678], [2.795, 2.772, 11.823], [10.402, 6.494, 5.676], [4.09, 9.481, 23.424], [9.347, 9.476, 23.436], [5.237, 0.728, 23.858], [2.868, 9.467, 19.696], [5.595, 8.696, 13.148], [0.311, 2.476, 22.04], [10.274, 2.47, 11.472], [5.562, 5.98, 22.039], [5.233, 4.23, 23.853], [6.837, 7.854, 20.136], [4.086, 5.977, 23.424], [8.093, 2.476, 21.853], [8.342, 9.447, 19.736], [1.428, 0.728, 22.322], [7.226, 4.216, 20.218], [0.4, 7.864, 18.286], [3.058, 4.187, 12.535], [0.475, 4.384, 18.378], [0.314, 9.477, 22.041], [8.088, 5.979, 21.852], [1.838, 2.319, 17.894], [1.635, 4.056, 20.116], [0.417, 4.08, 16.44], [1.423, 7.726, 22.318], [5.768, 0.825, 18.441], [2.959, 2.486, 19.647], [1.658, 9.534, 18.11], [2.797, 0.732, 23.797], [0.288, 0.751, 18.493], [10.49, 7.722, 23.851], [5.822, 8.106, 17.901], [5.232, 7.728, 23.855], [7.097, 2.278, 18.12], [5.171, 0.273, 14.594], [8.051, 0.728, 23.815], [7.874, 6.076, 19.654], [4.087, 2.477, 23.426], [9.388, 0.661, 20.055], [2.836, 5.974, 21.835], [7.292, 6.6, 13.907], [1.424, 4.226, 22.319], [2.842, 9.488, 21.836], [6.856, 0.758, 20.22], [5.568, 9.481, 22.044], [8.203, 2.395, 19.762], [9.242, 5.293, 18.475], [2.793, 4.229, 23.792], [9.345, 2.473, 23.436], [0.308, 5.975, 22.036], [1.628, 7.928, 20.183], [8.048, 7.728, 23.809], [6.678, 4.228, 22.335], [10.49, 4.225, 23.854], [6.464, 6.223, 18.11], [2.84, 2.475, 21.835], [9.344, 7.634, 19.64], [2.794, 7.73, 23.787], [1.602, 0.716, 20.141], [10.23, 9.564, 15.267], [4.231, 8.115, 19.04], [9.342, 5.974, 23.435], [0.18, 0.788, 16.275], [8.047, 4.227, 23.809], [8.097, 9.485, 21.854], [1.432, 2.512, 15.803], [10.494, 0.725, 23.856], [4.123, 0.725, 19.579], [6.682, 0.729, 22.339], [4.655, 9.874, 17.176], [5.567, 2.478, 22.045], [6.677, 7.729, 22.336], [9.623, 9.633, 18.127], [6.081, 8.018, 15.795], [3.259, 10.051, 13.118], [4.285, 0.561, 15.926], [1.442, 6.144, 18.132], [9.312, 7.161, 10.852], [8.79, 0.128, 11.328], [2.683, 0.8, 15.341], [9.57, 5.308, 14.909], [6.858, 8.262, 14.308], [4.352, 8.53, 11.136], [3.437, 5.89, 19.57], [10.326, 7.876, 16.312], [5.923, 4.056, 16.967], [4.311, 3.664, 18.996], [7.217, 4.24, 14.761], [6.985, 9.677, 18.191], [8.282, 9.178, 14.658], [9.881, 2.64, 18.718], [4.876, 1.893, 16.813]]}, "structure_after_r2SCAN": {"cell_angstrom": [10.5, 10.5, 29.0], "elements": "O O O Si O Si O Si O O O Si Si O Si O Si O O Si O O O Si Si O O O Si Si O Si O Si O Si O Si O Si O O Si O Si O O O O Si O O O O O O O O O O Si O Si O Si O O O O O Si O Hf Hf O Hf O O O O O O Hf O Hf Hf O Hf O Hf O O O O O Hf Hf Hf O O Hf O Hf O O O O Hf Hf O O O Hf O O O Hf O O Hf O O O Hf O O O O O O Hf O Hf O O O Hf O O Hf O O Hf O O Sr V O Sr Sr O Sr V O Sr O Sr O O O O O O", "tags": "1110100110100011111010010000001110010101011001001011010100111100100011102221121221221211112211121112121211212121221211222122212121112122121212211111111111111111111", "positions_angstrom": [[4.195, 2.043, 11.83], [6.044, 3.014, 10.46], [4.455, 0.736, 9.715], [3.048, 6.274, 8.374], [5.715, 5.687, 9.716], [3.704, 4.766, 5.908], [3.866, 1.414, 7.419], [0.304, 2.177, 12.854], [2.034, 8.078, 11.904], [5.513, 8.206, 5.294], [6.699, 5.01, 12.064], [8.765, 9.824, 6.226], [5.03, 0.634, 8.236], [2.208, 0.648, 5.47], [2.89, 8.047, 10.518], [10.232, 0.74, 13.285], [5.666, 7.162, 8.944], [2.356, 6.467, 13.951], [8.56, 1.704, 9.675], [8.962, 6.721, 6.418], [7.56, 8.632, 11.876], [8.94, 5.704, 7.697], [10.147, 10.12, 5.382], [3.296, 5.138, 13.86], [7.987, 1.631, 8.213], [7.657, 6.452, 5.447], [0.04, 3.918, 8.855], [5.44, 9.821, 7.344], [5.764, 9.775, 5.737], [8.961, 4.293, 8.494], [0.177, 3.301, 13.977], [6.014, 8.994, 11.385], [0.863, 1.162, 9.345], [3.611, 1.467, 5.818], [2.461, 5.691, 5.306], [6.461, 5.405, 13.644], [8.666, 0.412, 7.416], [0.601, 2.68, 9.887], [1.766, 6.825, 7.552], [0.9, 10.011, 9.104], [6.324, 6.992, 7.491], [8.102, 4.657, 9.86], [5.353, 1.56, 10.807], [6.371, 1.542, 8.286], [6.106, 6.777, 5.886], [6.209, 0.261, 11.326], [8.414, 3.063, 7.564], [5.112, 5.533, 5.482], [2.276, 9.314, 9.694], [1.471, 6.856, 5.943], [6.392, 8.311, 9.799], [10.387, 6.916, 12.964], [4.819, 0.511, 5.142], [4.871, 5.609, 13.968], [8.879, 8.308, 6.823], [2.128, 3.197, 10.307], [3.632, 4.993, 7.529], [3.628, 3.132, 5.496], [2.564, 6.472, 9.962], [10.168, 9.305, 9.852], [1.318, 7.555, 13.278], [1.246, 8.98, 14.098], [1.202, 9.896, 5.888], [1.726, 8.403, 5.409], [6.592, 4.548, 10.52], [1.096, 9.805, 7.493], [4.09, 7.516, 8.572], [7.354, 10.024, 5.41], [2.97, 4.06, 14.996], [1.926, 1.975, 12.61], [2.861, 2.988, 11.737], [10.402, 6.494, 5.676], [3.969, 9.99, 23.19], [9.226, 9.986, 23.202], [5.116, 1.237, 23.624], [2.758, 9.973, 19.47], [5.528, 8.948, 13.077], [0.19, 2.985, 21.805], [10.309, 2.641, 11.351], [5.441, 6.489, 21.805], [5.112, 4.74, 23.619], [6.715, 8.353, 19.854], [3.965, 6.487, 23.189], [7.972, 2.986, 21.619], [8.245, 9.942, 19.517], [1.307, 1.237, 22.087], [7.131, 4.713, 19.975], [0.296, 8.319, 18.133], [3.132, 4.428, 12.388], [0.377, 4.858, 18.158], [0.192, 9.987, 21.807], [7.967, 6.489, 21.618], [1.748, 2.739, 17.708], [1.516, 4.544, 19.884], [0.45, 4.514, 16.235], [1.302, 8.236, 22.083], [5.679, 1.283, 18.19], [2.856, 2.966, 19.442], [1.556, 9.999, 17.886], [2.676, 1.242, 23.562], [0.174, 1.231, 18.284], [10.369, 8.232, 23.617], [5.75, 8.571, 17.76], [5.111, 8.238, 23.62], [6.976, 2.757, 17.89], [5.091, 0.694, 14.308], [7.93, 1.238, 23.58], [7.78, 6.554, 19.41], [3.966, 2.987, 23.192], [9.272, 1.166, 19.825], [2.715, 6.484, 21.6], [7.278, 6.845, 13.806], [1.303, 4.735, 22.084], [2.72, 9.998, 21.602], [6.737, 1.258, 19.983], [5.447, 9.99, 21.81], [8.078, 2.887, 19.527], [9.154, 5.813, 18.192], [2.672, 4.739, 23.558], [9.224, 2.983, 23.202], [0.187, 6.484, 21.802], [1.52, 8.418, 19.954], [7.926, 8.238, 23.575], [6.557, 4.738, 22.101], [10.369, 4.734, 23.619], [6.361, 6.675, 17.895], [2.719, 2.985, 21.601], [9.231, 8.118, 19.467], [2.673, 8.239, 23.552], [1.491, 1.209, 19.924], [10.214, 9.942, 15.129], [4.118, 8.616, 18.83], [9.221, 6.484, 23.201], [0.098, 1.217, 16.1], [7.926, 4.737, 23.575], [7.976, 9.995, 21.619], [1.391, 2.879, 15.645], [10.373, 1.234, 23.622], [4.012, 1.209, 19.296], [6.561, 1.239, 22.104], [4.631, 10.28, 16.893], [5.446, 2.988, 21.811], [6.556, 8.238, 22.102], [9.539, 10.089, 17.927], [6.171, 8.422, 15.63], [3.182, 10.249, 12.979], [4.236, 0.972, 15.667], [1.35, 6.612, 17.92], [9.24, 7.261, 10.826], [8.786, 0.222, 11.4], [2.599, 1.11, 15.163], [9.436, 5.714, 14.918], [6.897, 8.554, 14.124], [4.349, 8.574, 11.07], [3.307, 6.393, 19.345], [10.188, 8.257, 16.159], [5.741, 4.515, 16.801], [4.171, 4.173, 18.774], [7.185, 4.506, 14.719], [6.914, 10.166, 17.962], [8.313, 9.526, 14.38], [9.753, 3.132, 18.462], [4.793, 2.319, 16.554]]}, "run_times": ["melt and quench of 2 cells with the learned potential PET-MAD, 64 runs (163 atoms): 2,560 to 5,248 s each on 4 vCPUs (AMD EPYC, Intel Xeon).", "r²SCAN relaxation, 128 runs (163 atoms): 107 to 1,574 s each on 16 vCPUs (AMD EPYC, Intel Xeon).", "HSE06 single point, 4 runs (163 atoms): 439 to 1,027 s each on 16 vCPUs (AMD EPYC, Intel Xeon)."]}